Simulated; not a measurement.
{"formula": "Rb4BiPa3O12", "space_group": "Im-3m", "property": "band gap", "method": {"name": "HSE06, without phonons or spin–orbit coupling, but for the values that name the coupling", "program": "dft", "known_error": "In our three tests on gaps that end in an empty f level, HSE06 without spin–orbit coupling lay 0 to 1.1 eV above the measured optical gap."}, "notes": ["Whether the gap is direct is left open, since the calculated cell is nearly 4 copies of a smaller one, whose bands it folds together.", "The change that spin–orbit coupling makes to the gap is from HSE06 made self-consistent with it.", "The remaining notes are on the crystal's structure and ground state.", "Few compounds of Pa have been made, so a missing competing phase is likelier than usual."], "values": {"band_gap_eV": 2.85, "gap_type": null, "least_direct_gap_eV": null, "band_gap_with_spin_orbit_eV": 2.46}, "structure": {"cell": {"a": 8.681}, "sites": [["Rb", "8c", 0.25, 0.25, 0.25], ["Bi", "2a", 0, 0, 0], ["Pa", "6b", 0, 0.5, 0.5], ["O", "12d", 0.25, 0, 0.5], ["O", "12e", 0.2471, 0, 0]], "relaxed_in": "r²SCAN", "starting_structure": "a calculated one from the Alexandria database"}, "ground_state": {"method": "r²SCAN", "program": "dft", "energy_above_hull_meV_per_atom": 5, "band_gap_eV": 1.88, "band_gap_with_spin_orbit_eV": 1.52, "magnetic_order": "none"}, "run_times": {"this_property": ["HSE06 single point with band energies, 2 runs (20 atoms, 3×3×3 k-mesh): 49 s (bands at 3 k-points) and 50 s (bands at 1 k-point) on 16 vCPUs.", "HSE06+SOC single point with band energies (20 atoms, 3×3×3 k-mesh, bands at 1 k-point): 3.9 min on 32 vCPUs (Intel Xeon).", "Together these used 2.5 vCPU-hours."]}}